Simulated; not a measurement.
{"formula": "Nb2MnPd", "space_group": "P4/mmm", "property": "magnetic ground state among collinear orders", "method": {"name": "r²SCAN", "program": "dft", "known_error": "On metals of V to Ni other than oxides and halides in our tests, it told rightly whether a magnet has a net moment or is an antiferromagnet in 82 of 96, made strong magnets' net moments 14% too large on average, and gave moments to 13 of 22 that have no magnetic order. Its competing phases and elements may have used any of our builds. Put on one zero, their energies agreed within 0.13 meV per atom in nine of ten, but about one magnetic run in fifty ended in another state."}, "notes": ["The moments are spins alone, and a site's is that within a sphere whose radius is about 0.4 of its atom's shortest bond.", "Plain r²SCAN's moments in the antiferromagnetic metals that we tested were about right where the measured ones are large, but 1 to 2 μB too high where those are about 2 μB or less. Plain r²SCAN also gives moments, small or large, to many metals that have no magnetic order."], "caution": "Some of these results are doubtful; see the notes after them.", "structure": {"cell": {"a": 2.829, "c": 8.057}, "sites": [["Nb", "2g", 0, 0, 0.2449], ["Mn", "1c", 0.5, 0.5, 0], ["Pd", "1d", 0.5, 0.5, 0.5]], "relaxed_in": "r²SCAN", "starting_structure": "a calculated one from the Alexandria database"}, "values": {"magnetic_order": "antiferromagnetic", "kind_of_order_is_decided_in_this_method": true, "net_moment_μB_per_formula_unit": 0.0, "site_moments_μB": {"Nb": [0.11, -0.11], "Mn": [3.5, -3.5]}, "list_of_orders": [{"order": "the ground state's order (spins opposed in none of the Mn–Mn pairs at 2.83 Å and all at 8.06 Å)", "energy_meV_per_magnetic_atom": -8.2}, {"order": "parallel spins", "energy_meV_per_magnetic_atom": 0}, {"order": "spins opposed in all of the Mn–Mn pairs at 2.83 Å and none at 8.06 Å", "energy_meV_per_magnetic_atom": 207}, {"order": "spins opposed in all of the Mn–Mn pairs at 2.83 Å and all at 8.06 Å", "energy_meV_per_magnetic_atom": 229}]}, "ground_state": {"method": "r²SCAN", "program": "dft", "energy_above_hull_meV_per_atom": 129}, "notes_on_the_results": {"notes": ["By their coarse meshes of k-points, the list's energies can be several meV off.", "Spins are parallel out to 8.00 Å, and opposed in all of the Mn–Mn pairs at 8.06 Å and in none at 8.49 Å. The spins form alternating (001) layers, 8.1 Å apart.", "This is the lowest state found from 22 collinear starts. The list's distances and energies, per Mn, are from rougher runs with fewer k-points, on one structure close to the final one. With the two compared states relaxed and with the full k-points, this state lies 11.7 meV per Mn below parallel spins. The list leaves out further states, from +259 up."]}}